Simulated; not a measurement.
{"formula": "Y4N2S", "space_group": "C2/m", "property": "plasma frequency and Fermi velocity", "method": {"name": "r²SCAN", "program": "The DFT code and BoltzTraP2 26.3.1", "known_error": "In our tests on 28 metals, its plasma frequencies missed the measured ones by 13% in the median and were mostly too high, most of all in the magnets Fe and FeSn, at 1.7 and 2.6 times the measured."}, "notes": ["BoltzTraP2 interpolated the bands from 216 irreducible k-points. The sums over the Fermi surface are at 300 K, without spin–orbit coupling. The plasma frequency is Drude's, unscreened. All electrons are taken to have one mean free path λ, which isn't calculated. Correlations that make electrons heavier are left out.", "These are the figures of the magnetic order that is given, and can change much with that order."], "structure": {"cell": {"a": 13.818, "b": 3.564, "c": 6.138, "beta": 115.82}, "sites": [["Y", "4i", 0.1431, 0, 0.8062], ["Y", "4i", 0.3573, 0, 0.6839], ["N", "4i", 0.2569, 0, 0.2512], ["S", "2a", 0, 0, 0]], "relaxed_in": "r²SCAN", "starting_structure": "a calculated one from the Alexandria database"}, "values": {"plasma_frequency_eV": 1.91, "rms_fermi_velocity_1e5_m_per_s": 2.61, "resistivity_times_mean_free_path_1e-16_ohm_m2": 37.3, "lowest_plasma_frequency_eV": 1.53, "highest_plasma_frequency_eV": 2.13, "resistivity_times_mean_free_path_along_best_axis_1e-16_ohm_m2": 29.6, "resistivity_times_mean_free_path_along_worst_axis_1e-16_ohm_m2": 56.9}, "ground_state": {"method": "r²SCAN", "program": "dft", "energy_above_hull_meV_per_atom": 117, "magnetic_order": "antiferromagnetic"}, "notes_on_the_results": {"notes": ["The plasma frequency is 2.13 eV along b, 2.02 at 7° from the normal to the bc plane and 1.53 at 7° from c, with a root mean square of 1.91. On their own k-mesh, these sums have 0.40 states per eV and atom at the Fermi level.", "The resistivity times λ is 29.6 × 10⁻¹⁶ Ω m² along b, 34.3 at 12° from the normal to the bc plane and 56.9 at 12° from c, with a harmonic mean of 37.3.", "The remaining notes are on the crystal's structure and ground state.", "Each spin is spread over several atoms or lies between them. The spin density's absolute value adds up to 0.95 μB per formula unit, and the moments within atomic spheres, without their signs, to 0.23. The state that counts as parallel spins has a net moment of 0.70 μB per formula unit. DFT often gives a metal weak moments that the real one lacks, so this one's may not be real."]}, "run_times": {"this_property": ["r²SCAN single point with band energies (14 atoms, 384 k-points, bands at 96 k-points, spin-polarised): 14 min on 4 vCPUs (Intel Xeon).", "r²SCAN single point with band energies, 2 runs (14 atoms, 384 k-points, spin-polarised): 45 s (bands at 216 k-points) and 56 s (bands at 320 k-points) on 16 vCPUs (Intel Xeon).", "BoltzTraP2, band interpolation and Boltzmann transport, 2 runs (14 atoms, 12 bands): 3 s (96 irreducible k-points) and 3 s (216 irreducible k-points) on 4 vCPUs (AMD EPYC).", "Together these used 83 vCPU-minutes."]}}